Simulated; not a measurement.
{"formula": "MgS", "space_group": "Fm-3m", "property": "quasiparticle band gap", "method": {"name": "G₀W₀ from r²SCAN, without phonons or spin–orbit coupling", "program": "dft", "known_error": "In our tests on 44 semiconductors without heavy atoms, none an oxide, G₀W₀ from r²SCAN missed the measured band gap by 0.15 eV on average, and was more often too wide."}, "notes": ["Excitons absorb light below this gap: by some tens of meV in a covalent semiconductor, by up to several tenths of an eV in an oxide, and by 1 to 4 eV where molecular ions or separate groups, such as NO₂⁻ or VO₄³⁻, hold them.", "The DFT code gives the quasiparticle levels, and our own scripts extrapolate them in plane waves and k-points and interpolate them onto a denser mesh of k-points."], "caution": "The crystal's structure or ground state is in some doubt; see the notes after the results.", "structure": {"cell": {"a": 5.204}, "sites": [["Mg", "4a", 0, 0, 0], ["S", "4b", 0.5, 0.5, 0.5]], "relaxed_in": "r²SCAN", "starting_structure": "a measured one from the Crystallography Open Database"}, "values": {"band_gap_eV": 4.83, "gap_type": "indirect", "valence_top_at": "Γ", "conduction_bottom_at": "X", "least_direct_gap_eV": 5.7, "least_direct_gap_at": "Γ", "numerical_error_eV": 0.08, "quasiparticle_weight_at_valence_top": 0.79, "quasiparticle_weight_at_conduction_bottom": 0.83, "gap_between_the_same_states_in_r²SCAN_eV": 3.46, "gap_between_the_same_states_with_bare_exchange_eV": 10.1}, "ground_state": {"method": "r²SCAN", "program": "dft", "energy_above_hull_meV_per_atom": 0, "band_gap_eV": 3.46, "magnetic_order": "none"}, "notes_on_the_results": {"notes": ["On 128 k-points, with the screening and the empty bands cut off at 100 eV, G₀W₀'s gap is an unconverged 4.47 eV. Extrapolating the mesh, from 64 and 128 points, changes that by +0.07 eV. Extrapolating the basis, by runs with harder PAW files and cutoffs of up to 600 eV on a coarser mesh, changes it by +0.29 eV. The numerical error is about ±0.08 eV, mostly from the k-mesh.", "The remaining notes are on the crystal's structure and ground state.", "Learned potentials relaxed some other structures of this formula and put them higher, and DFT didn't calculate them, so one may still be lower."]}, "run_times": {"this_property": ["G₀W₀@r²SCAN quasiparticle energies with their ground state, 6 runs (2 atoms): from 3 s (4×4×4 k-mesh, 88 bands, 100 eV screening cutoff) to 62 s (16 k-points, 1,184 bands, 600 eV screening cutoff) on 4 vCPUs, summing to 96 s.", "r²SCAN single point with band energies (2 atoms, 6×6×6 k-mesh, bands at 9 k-points): 1 s on 4 vCPUs (AMD EPYC).", "Together these used 6.5 vCPU-minutes."]}}